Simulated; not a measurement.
{"formula": "Cs2Mn(SeO4)2·6H2O", "space_group": "P2_1/c", "property": "orbital make-up of the electronic states", "method": {"name": "r²SCAN+U (U = 1.7 eV on Mn), with Löwdin's projections of the states", "program": "our DFT code", "known_error": "In our tests on eleven compounds of Cr to Ni, VASP's U, which acts on other orbitals than our DFT code's, gave the d states 1 to 9 points more of the valence edge, in one made the lowest empty state another band's, and moved the d states' centre up by up to 0.4 eV and the anion's p down by up to 0.6 in the five where those were compared, while another choice of orbitals often changes a share by 10 to 60% of itself."}, "notes": ["Our DFT code projects the states on free atoms' orbitals, made orthogonal by Löwdin's method, and our own script averages over energy, so counts and shares are approximate.", "A shell's centre is the mean energy of the middle 80% of its filled states, over all its element's atoms, and its marks are the means around their 10% and 90% points. Its count includes its share of the bonds, so a formally empty shell has one too.", "What a shell has below the lowest energy that is counted, as in the 2s bands of N, O and F, is left out, so its count can be short.", "Energies are from the valence-band top, and states are counted down to −12 eV, or −17 for Cs 5p. A shell may have gaps between its marks, so its centre is a mean and needn't be a level. Weight in a distant band can pull a mark far out, and the centre too.", "The U lowers the filled states of the shell that it acts on and raises the empty ones, so these figures depend on its size.", "The shares of the highest filled and the lowest empty state are means over any states that are degenerate with them. Those within 0.3 eV can differ, since a flatter band nearby can outweigh that state.", "The empty d shell of Cs isn't projected on, so the other atoms' shares take in part of that weight.", "These states are calculated without spin–orbit coupling, which would split Cs 5p and Se 4p.", "The remaining notes are on the crystal's structure and ground state.", "In our tests on oxides of divalent Mn or Ni, the gap in r²SCAN with a U was mostly too narrow, by up to 1.8 eV.", "r²SCAN+U can choose the wrong magnetic order, or give one to a crystal that really has none."], "caution": "Some of these results are doubtful; see the notes after them.", "values": {"filled_shells": {"Cs 5p": {"electrons_per_atom": 6.0, "centre_eV": -7.13, "lower_mark_eV": -7.3, "upper_mark_eV": -6.3}, "Mn 3d": {"electrons_per_atom": 5.2, "centre_eV": -1.86, "lower_mark_eV": -4.8, "upper_mark_eV": -0.1}, "H 1s": {"electrons_per_atom": 0.4, "centre_eV": -8.08, "lower_mark_eV": -9.1, "upper_mark_eV": -5.4}, "Se 4p": {"electrons_per_atom": 1.4, "centre_eV": -6.33, "lower_mark_eV": -7.6, "upper_mark_eV": -4.9}, "O 2p": {"electrons_per_atom": 5.0, "centre_eV": -4.03, "lower_mark_eV": -8.1, "upper_mark_eV": -1.8}}, "shares_within_0.3_eV_of_the_valence_band_top_percent": {"Mn 3d": 63, "O 2p": 32, "H 1s": 1, "the rest": 5}, "shares_within_0.3_eV_of_the_conduction_band_bottom_percent": {"O 2p": 23, "H 1s": 7, "the rest": 70}, "shares_of_the_highest_filled_state_percent": {"Mn 3d": 61, "O 2p": 34, "the rest": 4}, "shares_of_the_lowest_empty_state_percent": {"O 2p": 19, "H 1s": 6, "the rest": 74}, "other_spins_edge_below_the_valence_band_top_eV": 1.67, "other_spins_edge_above_the_conduction_band_bottom_eV": 0.06, "top_and_bottom_have_opposite_spins": false}, "structure": {"cell": {"a": 6.503, "b": 13.135, "c": 9.563, "beta": 106.27}, "sites": [["Cs", "4e", 0.3517, 0.1476, 0.6358], ["Mn", "2a", 0, 0, 0], ["H", "4e", 0.0141, 0.6837, 0.6546], ["H", "4e", 0.0753, 0.5983, 0.7743], ["H", "4e", 0.0956, 0.1299, 0.2397], ["H", "4e", 0.3176, 0.0979, 0.2121], ["H", "4e", 0.342, 0.5626, 0.4033], ["H", "4e", 0.3207, 0.6399, 0.5215], ["Se", "4e", 0.2597, 0.6431, 0.1002], ["O", "4e", 0.0074, 0.1113, 0.8273], ["O", "4e", 0.0402, 0.6844, 0.1372], ["O", "4e", 0.1656, 0.1123, 0.1647], ["O", "4e", 0.1997, 0.5711, 0.9538], ["O", "4e", 0.299, 0.5677, 0.4935], ["O", "4e", 0.4052, 0.5747, 0.2378], ["O", "4e", 0.4056, 0.7409, 0.0776]], "relaxed_in": "r²SCAN+U (U = 1.7 eV on Mn)", "starting_structure": "a measured one from the Crystallography Open Database"}, "ground_state": {"method": "r²SCAN+U", "program": "our DFT code", "energy_above_hull_meV_per_atom": 0, "magnetic_order": "ferromagnetic", "kind_of_order_is_decided_in_this_method": false}, "notes_on_the_results": {"notes": ["The highest energy at which Cs 5p holds most of the states is −7.04 eV, and the next band begins 0.15 eV above that.", "The rest of the states lies in shells that aren't named, such as most elements' outer s, or in no orbital, as between the atoms. At the conduction-band bottom it is so large that the named shells are a poor description. Most metals' empty p shells aren't projected on, so their neighbours' counts and shares take in part of that weight.", "The remaining notes are on the crystal's structure and ground state.", "The magnetic order is undecided, since the lowest states are too close to rank with confidence."]}, "run_times": {"this_property": ["Our DFT code, r²SCAN+U single point with density of states (62 atoms, 36 k-points, 270-point k-mesh for the density of states, spin-polarised): 5.8 min on 16 vCPUs (AMD EPYC)."]}}